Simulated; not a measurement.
{"formula": "Ca3LaP3", "space_group": "P2_13", "property": "electronic permittivity and Born charges", "method": {"name": "HSE06 perturbation theory, with the ions held, on the structure from r²SCAN", "program": "dft", "known_error": "In our tests of HSE06 on 19 crystals without moments, the electronic permittivity was typically 2% from the measured one, and at worst 35% too low."}, "notes": ["The indices and the reflectance, at normal incidence, hold well below the gap and above the vibrations, and the polarisability is by Clausius and Mossotti's relation.", "Tensors have x along a and y in the plane of a and b, and a Born tensor is that of the atom at its site's listed position, with a row for each direction of the field. An element's sites are numbered in the structure's order.", "The structure's stability wasn't tested in HSE06.", "The remaining notes are on the crystal's structure and ground state.", "The gap in r²SCAN is typically 20 to 30% too narrow, by our tests."], "values": {"electronic_permittivity": 8.85, "refractive_index": 2.97, "principal_refractive_indices": [2.974, 2.974, 2.974], "birefringence": 0.0, "reflectance_below_the_gap": 0.247, "electronic_polarisability_Å3_per_formula_unit": 29.9, "electronic_permittivity_tensor": [[8.85, 0, 0], [0, 8.85, 0], [0, 0, 8.85]], "born_charges_e": [{"site": "Ca1", "mean": 2.15, "tensor": [[2.15, 0.24, 0.21], [0.21, 2.15, 0.24], [0.24, 0.21, 2.15]]}, {"site": "Ca2", "mean": 2.21, "tensor": [[2.21, -0.01, 0.11], [0.11, 2.21, -0.01], [-0.01, 0.11, 2.21]]}, {"site": "Ca3", "mean": 2.36, "tensor": [[2.36, 0.06, 0.06], [0.06, 2.36, 0.06], [0.06, 0.06, 2.36]]}, {"site": "La", "mean": 3.99, "tensor": [[3.99, 0.12, 0.22], [0.22, 3.99, 0.12], [0.12, 0.22, 3.99]]}, {"site": "P", "mean": -3.57, "tensor": [[-4.08, -0.16, 0.38], [-0.29, -3.17, 0.26], [0.4, 0.1, -3.46]]}]}, "structure": {"cell": {"a": 8.844}, "sites": [["Ca", "4a", 0.0648, 0.0648, 0.0648], ["Ca", "4a", 0.5688, 0.5688, 0.5688], ["Ca", "4a", 0.8123, 0.8123, 0.8123], ["La", "4a", 0.3151, 0.3151, 0.3151], ["P", "12b", 0.0002, 0.2501, 0.3761]], "relaxed_in": "r²SCAN", "starting_structure": "a calculated one from the Alexandria database"}, "ground_state": {"method": "r²SCAN", "program": "dft", "energy_above_hull_meV_per_atom": 0, "magnetic_order": "none"}, "run_times": {"this_property": ["HSE06 single point (28 atoms, 2×2×2 k-mesh): 25 s on 16 vCPUs (Intel Xeon).", "HSE06 DFPT permittivity and Born charges with their ground state (28 atoms, 2×2×2 k-mesh, further k-points of its own for the field's response): 4.5 min on 32 vCPUs (Intel Xeon).", "Together these used 2.5 vCPU-hours."]}}